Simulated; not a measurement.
{"formula": "Cs2CuBr7", "space_group": "I4/mmm", "property": "band gap", "method": {"name": "HSE06, without phonons or spin–orbit coupling, but for the values that name the coupling", "program": "dft", "known_error": "In our tests on 80 compounds of Cu or Ag, HSE06 missed the measured gap by 0.35 eV on average, and was usually too narrow."}, "notes": ["Coordinates of k are in the reciprocal axes of the conventional cell."], "values": {"band_gap_eV": 1.16, "gap_type": "direct", "valence_top_at": "zone-boundary point k = (0.5, 0.5, 0.5)", "conduction_bottom_at": "zone-boundary point k = (0.5, 0.5, 0.5)", "least_direct_gap_eV": 1.16, "band_gap_with_spin_orbit_eV": 1.14}, "structure": {"cell": {"a": 7.82, "c": 11.05}, "sites": [["Cs", "4d", 0, 0.5, 0.25], ["Cu", "2a", 0, 0, 0], ["Br", "2b", 0, 0, 0.5], ["Br", "4e", 0, 0, 0.2697], ["Br", "8h", 0.2118, 0.2118, 0]], "relaxed_in": "r²SCAN+rVV10", "starting_structure": "a calculated one from the Alexandria database"}, "ground_state": {"method": "r²SCAN+rVV10", "program": "dft", "energy_above_hull_meV_per_atom": 11, "band_gap_eV": 0.59, "magnetic_order": "none"}, "notes_on_the_results": {"notes": ["The valence bands are as high at a point near k = (0.4, 0.4, 0.67), to within 0.01 eV.", "The conduction bands are as low at the zone-boundary point k = (0.5, 0.5, 0), to within 0.01 eV.", "The gap with spin–orbit coupling is HSE06's, less the 0.02 eV that the coupling takes from the gap in r²SCAN on this structure."]}, "run_times": {"this_property": ["HSE06 single point with band energies (10 atoms, 75 k-points, bands at 6 k-points): 12 s on 16 vCPUs (AMD EPYC).", "r²SCAN single point, 2 runs (10 atoms): 10 s (3×3×3 k-mesh) and 13 s (5×5×5 k-mesh) on 4 vCPUs (Intel Xeon).", "r²SCAN single point with band energies (10 atoms, 75 k-points, bands at 61 k-points): 8 s on 16 vCPUs (Intel Xeon).", "r²SCAN single point with band energies, 2 runs (10 atoms, 75 k-points): 18 s (bands at 26 k-points) and 23 s (bands at 37 k-points) on 4 vCPUs (Intel Xeon).", "r²SCAN+SOC single point with band energies (10 atoms, 75 k-points, with a search for the band edges over many further k-points): 38 s on 16 vCPUs (Intel Xeon).", "Together these used 20 vCPU-minutes.", "Of these, the runs added for a study of the band edges with spin–orbit coupling (methods run: r²SCAN, r²SCAN+SOC) used 17 vCPU-minutes.", "A calculation may also rest on runs that weren't added for it."]}}